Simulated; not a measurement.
{"formula": "LaTaNbGe2", "space_group": "I-4m2", "property": "Bader charges", "method": {"name": "r²SCAN, with Bader's analysis of the density", "program": "our DFT code", "known_error": "In our tests on over 100 crystals, our DFT code's and VASP's mean charges of an element differed by 0.01 e in the median, and by about 0.3 e at most, in perchlorates, where our DFT code's match a calculation with all the electrons."}, "notes": ["A Bader charge is not an oxidation state: in a salt it's usually smaller, and in an alloy it also counts how the atoms share the space.", "Our own script averages the atoms' charges, and gives any maximum of the density on a bond between two like atoms of a non-metal or metalloid to those atoms.", "Electrons between the atoms, as in an electride, count as an atom's unless the density has a maximum there.", "The values leave out spin–orbit coupling."], "structure": {"cell": {"a": 4.126, "c": 12.22}, "sites": [["La", "2a", 0, 0, 0], ["Ta", "2c", 0, 0.5, 0.25], ["Nb", "2d", 0, 0.5, 0.75], ["Ge", "4e", 0, 0, 0.3922]], "relaxed_in": "r²SCAN", "starting_structure": "a calculated one from the Alexandria database"}, "values": {"mean_charges_e": {"La": 1.49, "Ta": 0.52, "Nb": 0.55, "Ge": -1.28}, "mean_basin_volumes_Å3": {"La": 21.6, "Ta": 19.1, "Nb": 17.9, "Ge": 22.7}}, "ground_state": {"method": "r²SCAN", "program": "our DFT code", "energy_above_hull_meV_per_atom": 24, "magnetic_order": "none"}, "run_times": {"this_property": ["Our DFT code, r²SCAN single point with Bader charges (5 atoms, 864 k-points): 19 s on 4 vCPUs (AMD EPYC)."]}}